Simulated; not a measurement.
{"formula": "Zr3Al", "space_group": "Pm-3m", "property": "the elastic constants, and the bulk, shear and Young's moduli", "method": {"name": "small strains, starting from the crystal as relaxed in revPBE+D3", "program": "our DFT code", "run_in": "revPBE+D3", "as_run": ["Our DFT code strained the relaxed crystal, in revPBE+D3."], "in_general": "The cell is strained slightly along each independent direction, its atoms are relaxed, and the elastic constants are read from the stresses, in the ground state's own method and magnetic order. The moduli are Hill's means for a dense polycrystal at 0 K. They say how a perfect crystal gives at first, and nothing of when it yields or breaks. Our DFT code, VASP or ABINIT gives the forces and stresses, and our own scripts fit the constants to them. Outside our DFT code they also relax the atoms, and they correct VASP's stress for its cutoff."}, "notes": ["Our DFT code strained the relaxed crystal, in revPBE+D3."], "structure": {"cell": {"a": 4.298}, "sites": [["Zr", "3c", 0, 0.5, 0.5], ["Al", "1a", 0, 0, 0]], "relaxed_in": "revPBE+D3", "starting_structure": "a calculated one from the Materials Project"}, "values": {"bulk_modulus_in_GPa": 109, "shear_modulus_in_GPa": 64, "Young's_modulus_in_GPa": 159}, "notes_on_the_results": {"notes": ["Elastic constants in GPa (atoms relaxed under strains of about 2%): C₁₁ = 161, C₁₂ = 82.1, C₄₄ = 87.0.", "A polycrystal, by Hill's mean: bulk modulus 109 GPa, shear modulus 63.5 GPa, Young's modulus 159 GPa, Poisson's ratio 0.26."]}, "run_times": {"this_calculation": ["Our DFT code, revPBE+D3 relaxation in a fixed cell for the elastic constants, 2 runs (4 atoms, 17×17×17 k-mesh, 1 step): 3 to 7 s each on 16 vCPUs."]}}